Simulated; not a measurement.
{"formula": "ZrSnO4", "space_group": "Cmmm", "property": "effective masses", "method": {"name": "r²SCAN without spin–orbit coupling or phonons, as the bare bands' conductivity masses, averaged over each edge's carriers at 300 K", "program": "The DFT code and BoltzTraP2 26.3.1", "known_error": "In our tests against HSE06 with spin–orbit coupling, r²SCAN's mean masses were 8% off for the electrons of 12 semiconductors and 13% off for the holes of nine, which were mostly too light."}, "notes": ["A carrier's mass is the harmonic mean over directions.", "The distance to the next band is the least at one k-point, among the states within 0.1 eV of the edge.", "The remaining notes are on the crystal's structure and ground state.", "The gap in r²SCAN is typically 20 to 30% too narrow, by our tests."], "caution": "The crystal's structure or ground state is in some doubt; see the notes after the results.", "values": {"electron_mass_mₑ": 0.42, "electron_masses_by_direction_mₑ": {"along c": 0.37, "along a": 0.4, "along b": 0.49}, "electron_density_of_states_mass_mₑ": 0.41, "effective_density_of_conduction_states_at_300_K_per_cm3": 6.5e+18, "conduction_bottom_at": "Γ", "distance_to_the_next_conduction_band_eV": 2.07, "hole_mass_mₑ": 1.8, "hole_masses_by_direction_mₑ": {"along b": 1.7, "along a": 1.7, "along c": 2.0}, "hole_density_of_states_mass_mₑ": 1.8, "effective_density_of_valence_states_at_300_K_per_cm3": 5.9e+19, "valence_top_at": "Γ", "distance_to_the_next_valence_band_eV": 0.58}, "structure": {"cell": {"a": 6.798, "b": 6.866, "c": 3.218}, "sites": [["Zr", "2a", 0, 0, 0], ["Sn", "2c", 0.5, 0, 0.5], ["O", "4h", 0.1965, 0, 0.5], ["O", "4i", 0, 0.3075, 0]], "relaxed_in": "r²SCAN", "starting_structure": "a calculated one from the Alexandria database"}, "ground_state": {"method": "r²SCAN", "program": "dft", "energy_above_hull_meV_per_atom": 41, "magnetic_order": "none"}, "notes_on_the_results": {"notes": ["The remaining notes are on the crystal's structure and ground state.", "Learned potentials relaxed some other structures of this formula and put them higher, and DFT didn't calculate them, so one may still be lower."]}, "run_times": {"this_property": ["r²SCAN single point with band energies, 6 runs (6 atoms, 128 k-points): from 3 s (bands at 73 k-points) to 28 s (bands at 320 k-points) on 4 vCPUs, summing to 78 s.", "BoltzTraP2, band interpolation and Boltzmann transport (6 atoms, 2 bands, 317 irreducible k-points): 31 s on 4 vCPUs (AMD EPYC).", "Together these used 7.3 vCPU-minutes."]}}